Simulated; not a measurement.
{"formula": "SrRhF6", "space_group": "P-1", "property": "shifts of the vibrations at Γ with pressure", "method": {"name": "harmonic modes at Γ, from force constants by displacements in r²SCAN, in cells with 2% less and more volume, with the shape and atoms relaxed, in the same magnetic order", "program": "The DFT code, with our own scripts for the modes and their slopes", "known_error": "We haven't tested a magnet's slopes against measurement, but in 14 insulators without moments, half of 62 measured slopes, all under 10 cm⁻¹ per GPa, were met within 0.4."}, "notes": ["A Grüneisen parameter is −d ln ν/d ln V, and a slope is that times the frequency over the bulk modulus, both at zero pressure and 0 K.", "In our tests, two codes' Grüneisen parameters differed by up to 0.15 for lines above 170 cm⁻¹, and mostly by up to 0.4 for those from 90 to 150, and none under 90 was compared. For a line near 90 cm⁻¹ that pressure softens fast, they were −5.9 and −4.4.", "Polar modes are taken at their transverse frequencies.", "The cell's angles change too, so the axes' changes needn't add up to the volume's.", "The remaining notes are on the crystal's structure and ground state.", "r²SCAN can choose the wrong magnetic order, or give one to a crystal that really has none."], "caution": "The crystal's structure or ground state is in some doubt; see the notes after the results.", "structure": {"cell": {"a": 4.606, "b": 4.765, "c": 4.798, "alpha": 97.97, "beta": 97.88, "gamma": 98.38}, "sites": [["Sr", "1a", 0, 0, 0], ["Rh", "1h", 0.5, 0.5, 0.5], ["F", "2i", 0.1606, 0.5636, 0.2594], ["F", "2i", 0.2593, 0.1648, 0.5657], ["F", "2i", 0.4377, 0.7481, 0.8381]], "relaxed_in": "r²SCAN", "starting_structure": "a calculated one from the Materials Project"}, "values": {"highest_mode_slope_cm-1_per_GPa": 3.7, "highest_mode_gruneisen_parameter": 0.32, "least_gruneisen_parameter_of_modes_from_50_cm-1": 0.26, "modes": [{"frequency_cm-1": 90, "symmetry": "Au", "allowed_in": "infrared", "gruneisen_parameter": 5.2, "slope_cm-1_per_GPa": 9.1, "kinetic_energy_and_motion": "Sr 71%, F 16%"}, {"frequency_cm-1": 100, "symmetry": "Au", "allowed_in": "infrared", "gruneisen_parameter": 3.5, "slope_cm-1_per_GPa": 6.7, "kinetic_energy_and_motion": "Sr 71%"}, {"frequency_cm-1": 101, "symmetry": "Ag", "allowed_in": "Raman", "gruneisen_parameter": 6.8, "slope_cm-1_per_GPa": 13.4, "kinetic_energy_and_motion": "F 100%; turns RhF₆ groups"}, {"frequency_cm-1": 128, "symmetry": "Au", "allowed_in": "infrared", "gruneisen_parameter": 2.2, "slope_cm-1_per_GPa": 5.5, "kinetic_energy_and_motion": "Sr 70%, F 19%"}, {"frequency_cm-1": 146, "symmetry": "Ag", "allowed_in": "Raman", "gruneisen_parameter": 3.5, "slope_cm-1_per_GPa": 9.9, "kinetic_energy_and_motion": "F 100%; turns RhF₆ groups"}, {"frequency_cm-1": 166, "symmetry": "Ag", "allowed_in": "Raman", "gruneisen_parameter": 2.9, "slope_cm-1_per_GPa": 9.2, "kinetic_energy_and_motion": "F 100%; turns RhF₆ groups"}, {"frequency_cm-1": 230, "symmetry": "Au", "allowed_in": "infrared", "gruneisen_parameter": 0.26, "slope_cm-1_per_GPa": 1.2, "kinetic_energy_and_motion": "F 87%; bends RhF₆ groups"}, {"frequency_cm-1": 244, "symmetry": "Au", "allowed_in": "infrared", "gruneisen_parameter": 0.5, "slope_cm-1_per_GPa": 2.4, "kinetic_energy_and_motion": "F 97%; bends RhF₆ groups"}, {"frequency_cm-1": 246, "symmetry": "Ag", "allowed_in": "Raman", "gruneisen_parameter": 0.71, "slope_cm-1_per_GPa": 3.4, "kinetic_energy_and_motion": "F 100%; bends RhF₆ groups"}, {"frequency_cm-1": 250, "symmetry": "Au", "allowed_in": "infrared", "gruneisen_parameter": 0.47, "slope_cm-1_per_GPa": 2.3, "kinetic_energy_and_motion": "F 88%; bends RhF₆ groups"}, {"frequency_cm-1": 261, "symmetry": "Ag", "allowed_in": "Raman", "gruneisen_parameter": 1.18, "slope_cm-1_per_GPa": 6.0, "kinetic_energy_and_motion": "F 100%; bends RhF₆ groups"}, {"frequency_cm-1": 268, "symmetry": "Au", "allowed_in": "infrared", "gruneisen_parameter": 0.69, "slope_cm-1_per_GPa": 3.6, "kinetic_energy_and_motion": "F 87%; bends RhF₆ groups"}, {"frequency_cm-1": 279, "symmetry": "Ag", "allowed_in": "Raman", "gruneisen_parameter": 1.05, "slope_cm-1_per_GPa": 5.7, "kinetic_energy_and_motion": "F 100%; bends RhF₆ groups"}, {"frequency_cm-1": 293, "symmetry": "Au", "allowed_in": "infrared", "gruneisen_parameter": 0.69, "slope_cm-1_per_GPa": 3.9, "kinetic_energy_and_motion": "F 92%; bends RhF₆ groups"}, {"frequency_cm-1": 326, "symmetry": "Au", "allowed_in": "infrared", "gruneisen_parameter": 0.63, "slope_cm-1_per_GPa": 4.0, "kinetic_energy_and_motion": "F 82%, Rh 18%; bends RhF₆ groups"}, {"frequency_cm-1": 535, "symmetry": "Ag", "allowed_in": "Raman", "gruneisen_parameter": 0.45, "slope_cm-1_per_GPa": 4.7, "kinetic_energy_and_motion": "F 100%; stretches Rh–F antisymmetrically"}, {"frequency_cm-1": 540, "symmetry": "Ag", "allowed_in": "Raman", "gruneisen_parameter": 0.43, "slope_cm-1_per_GPa": 4.5, "kinetic_energy_and_motion": "F 100%; stretches Rh–F antisymmetrically"}, {"frequency_cm-1": 545, "symmetry": "Au", "allowed_in": "infrared", "gruneisen_parameter": 0.42, "slope_cm-1_per_GPa": 4.4, "kinetic_energy_and_motion": "F 65%, Rh 35%; stretches Rh–F antisymmetrically"}, {"frequency_cm-1": 580, "symmetry": "Au", "allowed_in": "infrared", "gruneisen_parameter": 0.28, "slope_cm-1_per_GPa": 3.1, "kinetic_energy_and_motion": "F 71%, Rh 29%; stretches Rh–F antisymmetrically"}, {"frequency_cm-1": 582, "symmetry": "Au", "allowed_in": "infrared", "gruneisen_parameter": 0.34, "slope_cm-1_per_GPa": 3.9, "kinetic_energy_and_motion": "F 69%, Rh 31%; stretches Rh–F antisymmetrically"}, {"frequency_cm-1": 608, "symmetry": "Ag", "allowed_in": "Raman", "gruneisen_parameter": 0.32, "slope_cm-1_per_GPa": 3.7, "kinetic_energy_and_motion": "F 100%; stretches Rh–F symmetrically"}], "bulk_modulus_GPa": 51, "percent_change_of_axes_for_1_percent_of_volume": {"a": 0.29, "b": 0.4, "c": 0.35}}, "ground_state": {"method": "r²SCAN", "program": "dft", "energy_above_hull_meV_per_atom": 0, "magnetic_order": "ferromagnetic", "kind_of_order_is_decided_in_this_method": false}, "notes_on_the_results": {"notes": ["A separate calculation of its harmonic spectrum, by frozen waves, found no imaginary mode at its own wavevectors.", "The remaining notes are on the crystal's structure and ground state.", "The crystal's relaxation began in space group R-3m with 8 atoms in the primitive cell, and didn't keep that symmetry.", "The magnetic order is undecided, since an order that lay near or below parallel spins in rougher runs has no final run on this structure.", "Without a U, the gap in r²SCAN of a compound with moments on an open d shell can be several times too narrow.", "The ground state leaves out spin–orbit coupling, which is strong on Rh, and can change or remove the moments, and with them the order and any gap."]}, "run_times": {"this_property": ["r²SCAN relaxation in a fixed cell, 11 runs (32 atoms, 112 k-points, spin-polarised): from 72 s (2 steps) to 3.3 min (6 steps) on 16 vCPUs (AMD EPYC), summing to 23 min.", "r²SCAN finite-difference Γ-point phonons with their ground state, 3 runs (32 atoms, 112 k-points, spin-polarised): 27 to 28 min each on 16 vCPUs (AMD EPYC), summing to 82 min.", "Together these used 28 vCPU-hours."]}}